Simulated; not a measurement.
{"series": "on β-Si₃N₄(0001) with 6.0 NH₂ and 6.0 NH per nm²: first SiCl₄ binds at N–H and loses Cl as HCl; then NH₃ replaces the grafted group's Cl with NH₂, releasing HCl (three times); and in this step SiH₂L₂ binds at the grafted group's N–H and loses L as HL", "what_changes": "the ligand L", "about": "These values are gathered from the members' own records, and the series may have further members that aren't given here. A pair of members is compared in the methods that have both. The methods disagree on it if two put it in opposite orders, each by more than any stated margin, and it's otherwise too close to tell if one is within that margin. Signs are counted likewise. A percentage is null where the mean size is within the margin. Agreement between methods doesn't show that they're right.", "quantities": [{"quantity": "the adsorption energy, in eV", "methods_and_checks": [{"for": ["Cl"], "about": "Plane-wave PAW DFT on slabs in VASP 6.6.1, with no zero-point terms. A learned potential proposed the structures, r²SCAN+rVV10 converged them, and any other method is a single point on those. This sort of step missed our check against measurements. Against 4 measured apparent activation energies, of silanes with silica's OH and of water with Al–CH₃, with zero-point terms added, r²SCAN+rVV10 was off by 0.27 eV on average (31% of their mean size), and too low in 2. On the same structures the error was 0.26 eV (30%) in HSE06-D3(BJ), 0.28 eV (33%) in rev-vdW-DF2, 0.48 eV (56%) in RPBE. Of 5 differences over 0.3 eV between those cases, r²SCAN+rVV10 had the right sign in 3, and was off by 0.45 eV (55%) on average. One reference was measured in supercritical CO₂, and one is our slope through two measured rates. No barrier of a metal precursor, or on a nitride, was checked. As a rough test of energies, one molecule's ligand exchanges in r²SCAN+rVV10 released this share of a whole cycle's measured heat, which includes the film's condensation: 72% for Al₂O₃. These checks, and any counts of repeated searches, are from calculations in our DFT code, another code. On our DFT code's structures for 81 cases, VASP's barriers and energies differed from that code's by a mean 0.016 eV in r²SCAN+rVV10 (1.4% of their mean size), by 0.009 eV or less in HSE06-D3(BJ) and RPBE (under 1%), and by 0.031 eV in rev-vdW-DF2 (3%). In the 38 quickest of 64 cases that were repeated whole, r²SCAN+rVV10's values differed by a median 0.013 eV (1%). But three of those searches ended with another path or site, and had values up to fourfold, or 1.5 eV, apart. RPBE has no dispersion term, so can put a state that dispersion binds, as it does a large adsorbed molecule, far too high. The methods' agreement is therefore also counted without it. A value “on a cluster” is a hybrid's on the slab, corrected to the named method on a cluster that is cut from it, and so isn't independent of that hybrid's."}, {"for": ["I"], "about": "Plane-wave PAW DFT on slabs in VASP 6.6.1, with no zero-point terms. A learned potential proposed the structures, r²SCAN+rVV10 converged them, and any other method is a single point on those. This sort of step missed our check against measurements. Against 4 measured apparent activation energies, of silanes with silica's OH and of water with Al–CH₃, with zero-point terms added, r²SCAN+rVV10 was off by 0.27 eV on average (31% of their mean size), and too low in 2. On the same structures the error was 0.26 eV (30%) in HSE06-D3(BJ), 0.28 eV (33%) in rev-vdW-DF2, 0.48 eV (56%) in RPBE. Of 5 differences over 0.3 eV between those cases, r²SCAN+rVV10 had the right sign in 3, and was off by 0.45 eV (55%) on average. One reference was measured in supercritical CO₂, and one is our slope through two measured rates. No barrier of a metal precursor, or on a nitride, was checked. As a rough test of energies, one molecule's ligand exchanges in r²SCAN+rVV10 released this share of a whole cycle's measured heat, which includes the film's condensation: 72% for Al₂O₃. These checks, and any counts of repeated searches, are from calculations in our DFT code, another code. On our DFT code's structures for 81 cases, VASP's barriers and energies differed from that code's by a mean 0.016 eV in r²SCAN+rVV10 (1.4% of their mean size), by 0.009 eV or less in HSE06-D3(BJ) and RPBE (under 1%), and by 0.031 eV in rev-vdW-DF2 (3%). In the 38 quickest of 64 cases that were repeated whole, r²SCAN+rVV10's values differed by a median 0.013 eV (1%). But three of those searches ended with another path or site, and had values up to fourfold, or 1.5 eV, apart. RPBE has no dispersion term, so can put a state that dispersion binds, as it does a large adsorbed molecule, far too high. The methods' agreement is therefore also counted without it."}], "members": [{"member": "Cl", "note": "Its own record lists a doubt.", "r²SCAN+rVV10": -0.85, "CCSD(T) on a cluster": -0.81, "HSE06-D3(BJ)": -0.93, "rev-vdW-DF2": -0.82, "RPBE": 0.04, "ωB97M-V on a cluster": -0.89}, {"member": "I", "note": "Its own record lists a doubt. In its adsorbed state a bond of the gas is already over 20% longer.", "r²SCAN+rVV10": -1.11, "HSE06-D3(BJ)": -1.3, "rev-vdW-DF2": -1.07, "RPBE": -0.09}], "agreement": {"margin": 0.03, "all methods but CCSD(T) on a cluster and RPBE and ωB97M-V on a cluster": {"on_each_member's_sign": {"agree": 2, "disagree": 0}, "on_each_pair's_order": {"agree": 1, "disagree": 0}}, "all methods": {"on_each_member's_sign": {"agree": 1, "disagree": 1}, "on_each_pair's_order": {"agree": 1, "disagree": 0}}, "HSE06-D3(BJ) against r²SCAN+rVV10": {"on_each_member's_sign": {"agree": 2, "disagree": 0}, "on_each_pair's_order": {"agree": 1, "disagree": 0}, "mean_difference": -0.135, "mean_absolute_difference_as_percent_of_the_mean_size": 13.8, "mean_absolute_difference_in_changes_between_members_as_percent_of_their_mean_size": 42.3}, "rev-vdW-DF2 against r²SCAN+rVV10": {"on_each_member's_sign": {"agree": 2, "disagree": 0}, "on_each_pair's_order": {"agree": 1, "disagree": 0}, "mean_difference": 0.035, "mean_absolute_difference_as_percent_of_the_mean_size": 3.6, "mean_absolute_difference_in_changes_between_members_as_percent_of_their_mean_size": 3.8}, "RPBE against r²SCAN+rVV10": {"on_each_member's_sign": {"agree": 1, "disagree": 1}, "on_each_pair's_order": {"agree": 1, "disagree": 0}, "mean_difference": 0.955, "mean_absolute_difference_as_percent_of_the_mean_size": 97.4, "mean_absolute_difference_in_changes_between_members_as_percent_of_their_mean_size": 50.0}}}, {"quantity": "the reaction energy, in eV", "methods_and_checks": [{"for": ["Cl"], "about": "Plane-wave PAW DFT on slabs in VASP 6.6.1, with no zero-point terms. A learned potential proposed the structures, r²SCAN+rVV10 converged them, and any other method is a single point on those. This sort of step missed our check against measurements. Against 4 measured apparent activation energies, of silanes with silica's OH and of water with Al–CH₃, with zero-point terms added, r²SCAN+rVV10 was off by 0.27 eV on average (31% of their mean size), and too low in 2. On the same structures the error was 0.26 eV (30%) in HSE06-D3(BJ), 0.28 eV (33%) in rev-vdW-DF2, 0.48 eV (56%) in RPBE. Of 5 differences over 0.3 eV between those cases, r²SCAN+rVV10 had the right sign in 3, and was off by 0.45 eV (55%) on average. One reference was measured in supercritical CO₂, and one is our slope through two measured rates. No barrier of a metal precursor, or on a nitride, was checked. As a rough test of energies, one molecule's ligand exchanges in r²SCAN+rVV10 released this share of a whole cycle's measured heat, which includes the film's condensation: 72% for Al₂O₃. These checks, and any counts of repeated searches, are from calculations in our DFT code, another code. On our DFT code's structures for 81 cases, VASP's barriers and energies differed from that code's by a mean 0.016 eV in r²SCAN+rVV10 (1.4% of their mean size), by 0.009 eV or less in HSE06-D3(BJ) and RPBE (under 1%), and by 0.031 eV in rev-vdW-DF2 (3%). In the 38 quickest of 64 cases that were repeated whole, r²SCAN+rVV10's values differed by a median 0.013 eV (1%). But three of those searches ended with another path or site, and had values up to fourfold, or 1.5 eV, apart. RPBE has no dispersion term, so can put a state that dispersion binds, as it does a large adsorbed molecule, far too high. The methods' agreement is therefore also counted without it. A value “on a cluster” is a hybrid's on the slab, corrected to the named method on a cluster that is cut from it, and so isn't independent of that hybrid's."}, {"for": ["I"], "about": "Plane-wave PAW DFT on slabs in VASP 6.6.1, with no zero-point terms. A learned potential proposed the structures, r²SCAN+rVV10 converged them, and any other method is a single point on those. This sort of step missed our check against measurements. Against 4 measured apparent activation energies, of silanes with silica's OH and of water with Al–CH₃, with zero-point terms added, r²SCAN+rVV10 was off by 0.27 eV on average (31% of their mean size), and too low in 2. On the same structures the error was 0.26 eV (30%) in HSE06-D3(BJ), 0.28 eV (33%) in rev-vdW-DF2, 0.48 eV (56%) in RPBE. Of 5 differences over 0.3 eV between those cases, r²SCAN+rVV10 had the right sign in 3, and was off by 0.45 eV (55%) on average. One reference was measured in supercritical CO₂, and one is our slope through two measured rates. No barrier of a metal precursor, or on a nitride, was checked. As a rough test of energies, one molecule's ligand exchanges in r²SCAN+rVV10 released this share of a whole cycle's measured heat, which includes the film's condensation: 72% for Al₂O₃. These checks, and any counts of repeated searches, are from calculations in our DFT code, another code. On our DFT code's structures for 81 cases, VASP's barriers and energies differed from that code's by a mean 0.016 eV in r²SCAN+rVV10 (1.4% of their mean size), by 0.009 eV or less in HSE06-D3(BJ) and RPBE (under 1%), and by 0.031 eV in rev-vdW-DF2 (3%). In the 38 quickest of 64 cases that were repeated whole, r²SCAN+rVV10's values differed by a median 0.013 eV (1%). But three of those searches ended with another path or site, and had values up to fourfold, or 1.5 eV, apart. RPBE has no dispersion term, so can put a state that dispersion binds, as it does a large adsorbed molecule, far too high. The methods' agreement is therefore also counted without it."}], "members": [{"member": "Cl", "note": "Its own record lists a doubt.", "r²SCAN+rVV10": 0.0, "HSE06-D3(BJ)": -0.08, "rev-vdW-DF2": -0.02, "RPBE": 0.29}, {"member": "I", "note": "Its own record lists a doubt. In its adsorbed state a bond of the gas is already over 20% longer.", "r²SCAN+rVV10": -0.15, "HSE06-D3(BJ)": -0.22, "rev-vdW-DF2": -0.16, "RPBE": 0.26}], "agreement": {"margin": 0.03, "all methods but RPBE": {"on_each_member's_sign": {"agree": 1, "disagree": 0, "too_close_to_tell": 1}, "on_each_pair's_order": {"agree": 1, "disagree": 0}}, "all methods": {"on_each_member's_sign": {"agree": 0, "disagree": 2}, "on_each_pair's_order": {"agree": 0, "disagree": 0, "too_close_to_tell": 1}}, "HSE06-D3(BJ) against r²SCAN+rVV10": {"on_each_member's_sign": {"agree": 1, "disagree": 0, "too_close_to_tell": 1}, "on_each_pair's_order": {"agree": 1, "disagree": 0}, "mean_difference": -0.075, "mean_absolute_difference_as_percent_of_the_mean_size": 100.0, "mean_absolute_difference_in_changes_between_members_as_percent_of_their_mean_size": 6.7}, "rev-vdW-DF2 against r²SCAN+rVV10": {"on_each_member's_sign": {"agree": 1, "disagree": 0, "too_close_to_tell": 1}, "on_each_pair's_order": {"agree": 1, "disagree": 0}, "mean_difference": -0.015, "mean_absolute_difference_as_percent_of_the_mean_size": 20.0, "mean_absolute_difference_in_changes_between_members_as_percent_of_their_mean_size": 6.7}, "RPBE against r²SCAN+rVV10": {"on_each_member's_sign": {"agree": 0, "disagree": 1, "too_close_to_tell": 1}, "on_each_pair's_order": {"agree": 0, "disagree": 0, "too_close_to_tell": 1}, "mean_difference": 0.35, "mean_absolute_difference_as_percent_of_the_mean_size": 466.7, "mean_absolute_difference_in_changes_between_members_as_percent_of_their_mean_size": 80.0}}}]}